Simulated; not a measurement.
{"formula": "Y3SiTe2", "space_group": "Immm", "property": "plasma frequency and Fermi velocity", "method": {"name": "r²SCAN+rVV10", "program": "The DFT code and BoltzTraP2 26.3.1", "known_error": "In our tests on 28 metals, its plasma frequencies missed the measured ones by 13% in the median and were mostly too high, most of all in the magnets Fe and FeSn, at 1.7 and 2.6 times the measured."}, "notes": ["BoltzTraP2 interpolated the bands from 560 irreducible k-points. The sums over the Fermi surface are at 300 K, without spin–orbit coupling. The plasma frequency is Drude's, unscreened. All electrons are taken to have one mean free path λ, which isn't calculated. Correlations that make electrons heavier are left out."], "values": {"plasma_frequency_eV": 3.58, "rms_fermi_velocity_1e5_m_per_s": 6.45, "resistivity_times_mean_free_path_1e-16_ohm_m2": 25.5, "lowest_plasma_frequency_eV": 3.24, "highest_plasma_frequency_eV": 4.02, "resistivity_times_mean_free_path_along_best_axis_1e-16_ohm_m2": 21.7, "resistivity_times_mean_free_path_along_worst_axis_1e-16_ohm_m2": 28.3}, "structure": {"cell": {"a": 4.247, "b": 6.022, "c": 13.027}, "sites": [["Y", "2a", 0, 0, 0], ["Y", "4i", 0, 0, 0.3546], ["Si", "2d", 0.5, 0, 0.5], ["Te", "4j", 0.5, 0, 0.1735]], "relaxed_in": "r²SCAN+rVV10", "starting_structure": "a calculated one, made by putting other elements into a structure from the Materials Project or the Crystallography Open Database and relaxing it with the learned potential PET-OMat"}, "ground_state": {"method": "r²SCAN+rVV10", "program": "dft", "energy_above_hull_meV_per_atom": 20, "magnetic_order": "none"}, "notes_on_the_results": {"notes": ["The plasma frequency is 4.02 eV along b, 3.44 along a and 3.24 along c, with a root mean square of 3.58. On their own k-mesh, these sums have 0.33 states per eV and atom at the Fermi level.", "The resistivity times λ is 21.7 × 10⁻¹⁶ Ω m² along b, 27.5 along a and 28.3 along c, with a harmonic mean of 25.5.", "The remaining notes are on the crystal's structure and ground state.", "The crystal lies 20 meV per atom above another structure of this formula, one built by analogy with a form of Nd₃SiTe₂, in space group Fddd."]}, "run_times": {"this_property": ["r²SCAN+rVV10 single point with band energies (6 atoms, 243 k-points, bands at 93 k-points): 17 s on 4 vCPUs (AMD EPYC).", "r²SCAN+rVV10 single point with band energies, 4 runs (6 atoms, 243 k-points): from 9 s (bands at 210 k-points) to 16 s (bands at 320 k-points) on 16 vCPUs (AMD EPYC), summing to 46 s.", "BoltzTraP2, band interpolation and Boltzmann transport, 3 runs (6 atoms, 3 bands): from 5 s (210 irreducible k-points) to 6 s (560 irreducible k-points) on 4 vCPUs (AMD EPYC), summing to 17 s.", "Together these used 15 vCPU-minutes."]}}